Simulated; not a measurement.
{"formula": "Ca2V2O7", "space_group": "P-1", "property": "barrier to an ion's migration", "of": {"ion": "Ca", "charge": 2, "mechanism": "vacancy", "path": "the easiest"}, "method": {"name": "r²SCAN in a supercell, on paths from nudged elastic bands in the learned potential PET-MAD", "program": "The DFT code, with UPET 0.3.1 and ASE 3.30 for the paths", "known_error": "For doubly charged ions in crystals without moments we have compared only four barriers with measurements, which plain r²SCAN missed by 0.1 to 0.3 eV, three of them too low."}, "notes": ["The barrier is the least energy, above the lowest form of one isolated vacancy, at which the hops that were found join into an endless path. The energy to make the vacancy, its binding to other defects, and zero-point motion are left out.", "The supercell has 88 atoms and repeats every 10.2 Å, with the crystal's lattice held. The vacancy is made by removing Ca²⁺, against a uniform background charge, so no polaron goes with it.", "The potential's own figures and the size corrections come from structures that the learned potential PET-MAD relaxed and DFT didn't. The potential was trained on r²SCAN, and has no notion of charge.", "Each energy has its own size correction, for the strain between the defect and its periodic copies, which the potential finds in a cell of 264 atoms. By a sum over point charges, the charge's interaction with its copies makes the barrier too high by about 0.8 eV divided by the static permittivity, which wasn't calculated.", "An element's sites are numbered in the order in which the structure lists them.", "The search follows a limited number of forms and hops, and can miss a lower path.", "Fixed settings of the search for hops, unless a run says otherwise: BFGS relaxes the defect's forms to 0.015 eV/Å or for 150 steps, whichever comes first. Each hop is first relaxed halfway along, in up to 5 of the roomiest ways past the atoms in between. Only hops that may bear on a barrier, and a few more, get a band, by one of those ways. Another way gets one only if its middle lies below that band's top, so a lower way can be missed. A band starts with 5 to 9 images between its ends, and has springs of 1 eV/Å² and the improved tangent. FIRE moves it to 0.3 eV/Å or for 25 steps, and then, with its top image climbing and looser limits for the others, to 0.04 eV/Å or for 80 steps. A band that passes a resting place is split there. A top image that hasn't settled is then moved on its own, by BFGS. A hop is given up if its ends relax to other places, if over 0.12 eV/Å is left on its top image, or if an atom jumps over 2.2 Å between images. In a larger cell BFGS relaxes each form and saddle to 0.01 eV/Å or for 110 steps, with a saddle kept from moving along its band. Any band still running 120 minutes into the search is stopped, and so is any relaxation at 180 minutes.", "Fixed settings of DFT's correction of a hop: it takes up to 10 quasi-Newton steps, which start from the potential's force constants and move no atom over 0.2 Å. They end once the next is predicted to change the energy by under 0.02 eV, or 0.06 after the last that is allowed, and that change is added. A saddle whose first forces reach 0.15 eV/Å (rms) is also tested by a step off it, if any step is left.", "The remaining notes are on the crystal's structure and ground state.", "In our tests on thirteen oxides of pentavalent V, the gap in r²SCAN was from 13% narrower than the measured one to 30% wider, and more often wider."], "structure": {"cell": {"a": 6.662, "b": 6.943, "c": 7.023, "alpha": 85.81, "beta": 63.82, "gamma": 82.68}, "sites": [["Ca", "2i", 0.2361, 0.4482, 0.2375], ["Ca", "2i", 0.244, 0.841, 0.8292], ["V", "2i", 0.2246, 0.9493, 0.3447], ["V", "2i", 0.3021, 0.3334, 0.7338], ["O", "2i", 0.0384, 0.9044, 0.6299], ["O", "2i", 0.1403, 0.1807, 0.9213], ["O", "2i", 0.1555, 0.4464, 0.6037], ["O", "2i", 0.2546, 0.7862, 0.1711], ["O", "2i", 0.3643, 0.5061, 0.8604], ["O", "2i", 0.3885, 0.1295, 0.238], ["O", "2i", 0.4524, 0.8, 0.4364]], "relaxed_in": "r²SCAN", "starting_structure": "a calculated one from the Materials Project"}, "values": {"barrier_eV": 1.27, "path_crosses_the_crystal": "along [110]", "hops_calculated_in_DFT": [{"between": "Ca1 and Ca1", "length_Å": 3.73, "saddle_above_the_lowest_form_eV": 1.03}, {"between": "Ca2 and Ca2", "length_Å": 3.64, "saddle_above_the_lowest_form_eV": 1.16}, {"between": "Ca1 and Ca2", "length_Å": 4.19, "saddle_above_the_lowest_form_eV": 1.27}, {"between": "Ca1 and Ca2", "length_Å": 3.63, "saddle_above_the_lowest_form_eV": 1.36}, {"between": "Ca1 and Ca1", "length_Å": 3.69, "saddle_above_the_lowest_form_eV": 1.36}], "neighbours_of_the_moving_ion": {"at_the_limiting_saddle": "4 O at 2.17 to 2.48 Å, 2 more O at 2.75 to 2.87 Å and 4 V at 2.98 to 3.39 Å", "nearest_other_atom_there": "O at 3.16 Å", "nearest_O_there_had_they_not_moved": "1.78 to 2.60 Å", "nearest_O_when_it_is_on_its_lattice_site": "7 at 2.31 to 2.50 Å"}, "size_correction_in_the_barrier_eV": -0.07, "by_the_learned_potential_alone": {"barrier_eV": 1.17, "energies_along_the_limiting_hop_without_size_correction_eV": [0.0, 0.34, 0.95, 1.24, 1.17, 0.98, 0.75, 0.46, 0.32], "limiting_hop_bows_by_Å": 0.3}}, "ground_state": {"method": "r²SCAN", "program": "dft", "energy_above_hull_meV_per_atom": 0, "magnetic_order": "none"}, "notes_on_the_results": {"notes": ["As the potential relaxes it, without DFT, the vacancy is lowest at Ca1. It is 0.29 eV higher at Ca2.", "On the potential's vacancy and saddle, r²SCAN found forces of 0.09 eV/Å (rms). Relaxing them in r²SCAN moved atoms by up to 0.06 Å. That took 1 step for the vacancy and 1 step for the saddle.", "Of 14 candidate hops, the potential has a finished band for 5. Those with no finished band include one from Ca1 to Ca2, of 3.80 Å along [0 1 −1], whose roughly relaxed middle lies at 2.04 eV.", "By the potential alone, on structures that it relaxed and with its size corrections, joining hops into one network in the ab plane takes 0.11 eV more than its own easiest path.", "Joining hops into one network in all three directions takes 1.36 eV, by a calculation that rests partly on structures which only the potential relaxed.", "In the supercell the potential has 1.24 eV for the saddle that limits its own easiest path, and on the same structures, with no atom moved, a second potential, PET-OMat, has 1.19 eV."]}, "run_times": {"this_property": ["The learned potential PET-MAD, relaxations and nudged elastic bands for a vacancy's hops, then single points of the smaller cell in PET-OMat (87 atoms, at least 5 paths, minima and saddles relaxed again with 263 atoms): 14 min on 16 vCPUs (AMD EPYC).", "The learned potential PET-MAD, finite-difference Hessian to precondition DFT's steps, 6 runs (87 atoms): 88 s to 1.8 min each on 4 vCPUs (AMD EPYC), summing to 10 min.", "r²SCAN single point, 12 runs (87 atoms, 1 k-point, charged cell): 24 to 33 s each on 4 vCPUs (AMD EPYC), summing to 5.8 min.", "Together these used 4.7 vCPU-hours."]}}